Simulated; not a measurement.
{"formula": "Ta3W", "space_group": "Cm", "property": "orbital make-up of the electronic states", "method": {"name": "r²SCAN, with Löwdin's projections of the states", "program": "our DFT code", "known_error": "In our tests on 61 crystals, our DFT code and VASP agreed within 0.05 eV on a centre and 1 point on a share nine times in ten, but another choice of orbitals often changes a share by 10 to 60% of itself, and typically moves a centre by 0.1 eV, or by 0.3 for an early metal's d and 0.7 for a metal's p."}, "notes": ["Our DFT code projects the states on free atoms' orbitals, made orthogonal by Löwdin's method, and our own script averages over energy, so counts and shares are approximate.", "A shell's centre is the mean energy of the middle 80% of its filled states, over all its element's atoms, and its marks are the means around their 10% and 90% points. Its count includes its share of the bonds, so a formally empty shell has one too.", "Energies are from the Fermi level, and states are counted down to −17 eV. A shell may have gaps between its marks, so its centre is a mean and needn't be a level. Weight in a distant band can pull a mark far out, and the centre too.", "Densities of states are of both spins, and are converged to about 5%, except beside narrow peaks and in dips. Those at the Fermi level are averaged over about 0.1 eV, so beside a steep edge they take in its tail.", "The rest of the states lies in shells that aren't named, such as most elements' outer s, or in no orbital, as between the atoms. Most metals' empty p shells aren't projected on, so their neighbours' counts and shares take in part of that weight.", "These states are calculated without spin–orbit coupling, which would split Ta 5d and W 5d."], "caution": "The crystal's structure or ground state is in some doubt; see the notes after the results.", "structure": {"cell": {"a": 9.255, "b": 9.223, "c": 6.526, "beta": 90.08}, "sites": [["Ta", "2a", 0, 0, 0], ["Ta", "2a", 0.0004, 0, 0.4955], ["Ta", "2a", 0.2547, 0, 0.75], ["Ta", "2a", 0.5046, 0, 0.495], ["Ta", "4b", 0.0021, 0.253, 0.2446], ["Ta", "4b", 0.0021, 0.2533, 0.7502], ["Ta", "4b", 0.2524, 0.2527, 0.495], ["Ta", "4b", 0.2522, 0.2526, 0.9997], ["W", "2a", 0.2537, 0, 0.2456], ["W", "2a", 0.5038, 0, 0.9991], ["W", "2a", 0.7506, 0, 0.2452], ["W", "2a", 0.7509, 0, 0.7489]], "relaxed_in": "r²SCAN", "starting_structure": "a calculated one from the Alexandria database"}, "values": {"filled_shells": {"Ta 5d": {"electrons_per_atom": 4.0, "centre_eV": -1.87, "lower_mark_eV": -4.0, "upper_mark_eV": -0.4}, "W 5d": {"electrons_per_atom": 5.0, "centre_eV": -2.05, "lower_mark_eV": -4.0, "upper_mark_eV": -0.5}}, "states_at_the_fermi_level_per_eV_per_atom": 0.99, "mean_states_per_eV_per_atom_in_ranges_from_the_fermi_level": {"−1.5 to 0 eV": 1.33, "−0.3 to 0 eV": 1.2, "0 to 0.3 eV": 0.91, "0 to 1.5 eV": 0.48}, "shares_at_the_fermi_level_percent": {"Ta 5d": 68, "W 5d": 17, "the rest": 15}, "states_at_the_fermi_level_per_eV_per_atom_of_its_element": {"Ta 5d": 0.9, "W 5d": 0.68}}, "ground_state": {"method": "r²SCAN", "program": "our DFT code", "energy_above_hull_meV_per_atom": 30, "magnetic_order": "none"}, "notes_on_the_results": {"notes": ["Within 1.5 eV of the Fermi level the density of states, per eV and atom and averaged over about 0.1 eV, is highest (1.58) at −0.55 eV. It stays above half of that from −2.12 to +0.33 eV, which reaches beyond those 1.5 eV. Within 1.5 eV of the Fermi level it is lowest (0.26) at +0.90 eV.", "The remaining notes are on the crystal's structure and ground state.", "The crystal lies 30 meV per atom above another structure of this formula, one from Alexandria in space group Immm."]}, "run_times": {"this_property": ["Our DFT code, r²SCAN single point with density of states (16 atoms, 6×6×6 k-mesh, 10×10×10 k-mesh for the density of states): 2.1 min on 16 vCPUs (AMD EPYC)."]}}